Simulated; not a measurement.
{"formula": "VO(TeO3)", "space_group": "P2_1/c", "property": "magnetic ground state among collinear orders", "method": {"name": "r²SCAN+U (U = 1 eV on V)", "program": "dft", "known_error": "On oxides and halides with a U in our tests, it told rightly whether a magnet has a net moment or is an antiferromagnet in 158 of 184, missed measured ordered moments by 0.3 μB on average, and gave an order to 10 of 11 that really have none. Its competing phases and elements may have used one too. Put on one zero, their energies agreed within 0.13 meV per atom in nine of ten, but about one magnetic run in fifty ended in another state."}, "notes": ["The moments are spins alone, and a site's is that within a sphere whose radius is about 0.4 of its atom's shortest bond.", "A label such as O3 counts that element's sites, in the structure's order.", "The values with spin–orbit coupling rest on a further run, with no atom moved and the spins started along c. All the others leave it out.", "A U can give moments to a compound with one d electron that really has none, as it does the metal SrVO₃, and VO₂, whose ions really pair."], "caution": "Some of these results are doubtful; see the notes after them.", "structure": {"cell": {"a": 5.114, "b": 4.944, "c": 12.675, "beta": 106}, "sites": [["V", "4e", 0.1182, 0.2237, 0.067], ["Te", "4e", 0.3223, 0.195, 0.3341], ["O", "4e", 0.0723, 0.0769, 0.2019], ["O", "4e", 0.126, 0.0491, 0.4304], ["O", "4e", 0.2391, 0.548, 0.5142], ["O", "4e", 0.4456, 0.1121, 0.6597]], "relaxed_in": "r²SCAN+U (U = 1 eV on V)", "starting_structure": "a calculated one from the Materials Project"}, "values": {"magnetic_order": "ferromagnetic", "kind_of_order_is_decided_in_this_method": true, "net_moment_μB_per_formula_unit": 1.0, "magnetisation_T": 0.15, "site_moments_μB": {"V": 0.76, "O3": -0.09}, "with_spin_orbit": {"sizes_of_spin_moments_μB": {"V": 0.76}, "net_spin_moment_μB_per_formula_unit": 1.0}, "without_it_on_the_same_k_points": {"sizes_of_spin_moments_μB": {"V": 0.76}, "net_spin_moment_μB_per_formula_unit": 1.0}, "list_of_orders": [{"order": "parallel spins", "energy_meV_per_magnetic_atom": 0}, {"order": "spins opposed in none of the V–V pairs at 2.85 Å, none at 3.27 Å, all at 5.11 Å and all at 5.67 Å", "energy_meV_per_magnetic_atom": 1.2}, {"order": "spins opposed in none of the V–V pairs at 2.85 Å, none at 3.27 Å, all at 5.11 Å and none at 5.67 Å", "energy_meV_per_magnetic_atom": 2.3}, {"order": "spins opposed in none of the V–V pairs at 2.85 Å, all at 3.27 Å, none at 5.11 Å and half at 5.67 Å", "energy_meV_per_magnetic_atom": 2.5}, {"order": "spins opposed in all of the V–V pairs at 2.85 Å, all at 3.27 Å, none at 5.11 Å and none at 5.67 Å", "energy_meV_per_magnetic_atom": 12.6}]}, "ground_state": {"method": "r²SCAN+U", "program": "dft", "energy_above_hull_meV_per_atom": 0}, "notes_on_the_results": {"notes": ["By their coarse meshes of k-points, the list's energies can be several meV off.", "Another structure of this formula, a measured one (COD 1530411) in space group P2_1/c too but with its atoms arranged differently, lies 10 meV per atom above the crystal.", "This is the lowest state found from 14 collinear starts. The list's distances and energies, per V, are from rougher runs with fewer k-points, on the structure relaxed from parallel spins. With the full k-points, and relaxed only where that promised a gain, the best other state lies 1.2 meV per V higher. The gap depends on the magnetic order: on the k-points of the final runs in r²SCAN+U, an order with opposed spins at +1.2 meV per V has a gap about 0.4 eV wider than the given order's. The list leaves out further states, from +3.3 up.", "The electrons with a U may settle in several states, and this is the lowest that a search found in this cell."]}}